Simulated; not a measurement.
{"series": "Competing phases: rutile TiO₂ with n times 4 F for O and 1 Ti vacancy, in the lowest arrangement found, stress-free", "what_changes": "the share", "about": "These values are gathered from the members' own records, and the series may have further members that aren't given here. A pair of members is compared in the methods that have both. The methods disagree on it if two put it in opposite orders, each by more than any stated margin, and it's otherwise too close to tell if one is within that margin. Signs are counted likewise. A percentage is null where the mean size is within the margin. Agreement between methods doesn't show that they're right.", "quantities": [{"quantity": "the anatase phase's energy over the rutile one's, in meV per formula unit", "methods_and_checks": [{"for": ["n = 0"], "about": "DFT in VASP at 0 K, in small ordered cells, from structures that the learned potential PET-MAD proposed. Each functional has its own relaxations, but for HSE06, which is on the r²SCAN+rVV10 structures. Of the checks against measurements that bear on such cells, r²SCAN+rVV10 passed none and missed 1, as the members' records say. Every method here puts undoped anatase, brookite and α-PbO₂-type TiO₂ below rutile, though all three are measured to lie above it."}, {"for": ["n = 1 in 16 formula units, Ti₁₅O₂₈F₄", "n = 1 in 8 formula units, Ti₇O₁₂F₄"], "about": "DFT in VASP at 0 K, in small ordered cells, from structures that the learned potential PET-MAD proposed. Each functional has its own relaxations, but for HSE06, which is on the r²SCAN+rVV10 structures. Of the checks against measurements that bear on such cells, r²SCAN+rVV10 passed none and missed 1, as the members' records say. A doped cell is one arrangement in one shape of cell, either of which can decide the sign of a change. Every method here puts undoped anatase, brookite and α-PbO₂-type TiO₂ below rutile, though all three are measured to lie above it."}], "members": [{"member": "n = 0", "r²SCAN+rVV10": -4.3, "PBEsol": -62.8, "LDA": -34.6, "HSE06": -91.3}, {"member": "n = 1 in 16 formula units, Ti₁₅O₂₈F₄", "r²SCAN+rVV10": 14.5, "PBEsol": -41.5, "LDA": -13.6, "HSE06": -64.4}, {"member": "n = 1 in 8 formula units, Ti₇O₁₂F₄", "r²SCAN+rVV10": 45.9, "PBEsol": -8.5, "LDA": 19.8, "HSE06": -21.6}], "agreement": {"margin": 1.5, "all methods": {"on_each_member's_sign": {"agree": 1, "disagree": 2}, "on_each_pair's_order": {"agree": 3, "disagree": 0}}, "PBEsol against r²SCAN+rVV10": {"on_each_member's_sign": {"agree": 1, "disagree": 2}, "on_each_pair's_order": {"agree": 3, "disagree": 0}, "mean_difference": -56.3, "mean_absolute_difference_as_percent_of_the_mean_size": 261.1, "mean_absolute_difference_in_changes_between_members_as_percent_of_their_mean_size": 8.2}, "LDA against r²SCAN+rVV10": {"on_each_member's_sign": {"agree": 2, "disagree": 1}, "on_each_pair's_order": {"agree": 3, "disagree": 0}, "mean_difference": -28.2, "mean_absolute_difference_as_percent_of_the_mean_size": 130.6, "mean_absolute_difference_in_changes_between_members_as_percent_of_their_mean_size": 8.4}, "HSE06 against r²SCAN+rVV10": {"on_each_member's_sign": {"agree": 1, "disagree": 2}, "on_each_pair's_order": {"agree": 3, "disagree": 0}, "mean_difference": -77.8, "mean_absolute_difference_as_percent_of_the_mean_size": 360.7, "mean_absolute_difference_in_changes_between_members_as_percent_of_their_mean_size": 38.8}}}, {"quantity": "the α-PbO₂-type phase's energy over the rutile one's, in meV per formula unit", "methods_and_checks": [{"for": ["n = 0"], "about": "DFT in VASP at 0 K, in small ordered cells, from structures that the learned potential PET-MAD proposed. Each functional has its own relaxations, but for HSE06, which is on the r²SCAN+rVV10 structures. Of the checks against measurements that bear on such cells, r²SCAN+rVV10 passed none and missed 1, as the members' records say. Every method here puts undoped anatase, brookite and α-PbO₂-type TiO₂ below rutile, though all three are measured to lie above it."}, {"for": ["n = 1 in 16 formula units, Ti₁₅O₂₈F₄", "n = 1 in 8 formula units, Ti₇O₁₂F₄"], "about": "DFT in VASP at 0 K, in small ordered cells, from structures that the learned potential PET-MAD proposed. Each functional has its own relaxations, but for HSE06, which is on the r²SCAN+rVV10 structures. Of the checks against measurements that bear on such cells, r²SCAN+rVV10 passed none and missed 1, as the members' records say. A doped cell is one arrangement in one shape of cell, either of which can decide the sign of a change. Every method here puts undoped anatase, brookite and α-PbO₂-type TiO₂ below rutile, though all three are measured to lie above it."}], "members": [{"member": "n = 0", "r²SCAN+rVV10": -26.6, "PBEsol": -22.4, "LDA": -28.5, "HSE06": -6.2}, {"member": "n = 1 in 16 formula units, Ti₁₅O₂₈F₄", "r²SCAN+rVV10": -21.8, "PBEsol": -15.9, "LDA": -24.6, "HSE06": -0.7}, {"member": "n = 1 in 8 formula units, Ti₇O₁₂F₄", "r²SCAN+rVV10": 6.5, "PBEsol": 8.5, "LDA": 3.6, "HSE06": 22.5}], "agreement": {"margin": 1.5, "all methods": {"on_each_member's_sign": {"agree": 2, "disagree": 0, "too_close_to_tell": 1}, "on_each_pair's_order": {"agree": 3, "disagree": 0}}, "PBEsol against r²SCAN+rVV10": {"on_each_member's_sign": {"agree": 3, "disagree": 0}, "on_each_pair's_order": {"agree": 3, "disagree": 0}, "mean_difference": 4.03, "mean_absolute_difference_as_percent_of_the_mean_size": 22.0, "mean_absolute_difference_in_changes_between_members_as_percent_of_their_mean_size": 11.8}, "LDA against r²SCAN+rVV10": {"on_each_member's_sign": {"agree": 3, "disagree": 0}, "on_each_pair's_order": {"agree": 3, "disagree": 0}, "mean_difference": -2.53, "mean_absolute_difference_as_percent_of_the_mean_size": 13.8, "mean_absolute_difference_in_changes_between_members_as_percent_of_their_mean_size": 3.0}, "HSE06 against r²SCAN+rVV10": {"on_each_member's_sign": {"agree": 2, "disagree": 0, "too_close_to_tell": 1}, "on_each_pair's_order": {"agree": 3, "disagree": 0}, "mean_difference": 19.2, "mean_absolute_difference_as_percent_of_the_mean_size": 104.7, "mean_absolute_difference_in_changes_between_members_as_percent_of_their_mean_size": 15.4}}}]}